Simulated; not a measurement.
{"formula": "RbCeS2", "space_group": "R-3m", "property": "magnetic ground state among collinear orders", "method": {"name": "r²SCAN+rVV10", "program": "dft", "known_error": "On compounds of Ce, Yb and the actinides in our tests, it told rightly whether a magnet has a net moment or is an antiferromagnet in 29 of 41, and gave moments to 30 of 43 that have no magnetic order."}, "notes": ["The moments are spins alone, and a site's is that within a sphere whose radius is about 0.4 of its atom's shortest bond.", "r²SCAN leaves the 4f electron of trivalent Ce at the Fermi level, which can make an insulator a metal. A partly filled 4f shell has several states in r²SCAN, and a calculation can end in one that is up to 0.1 eV per atom above the lowest.", "The moment on Ce is the spin alone, without the orbital moment, which opposes the spin and is usually larger."], "caution": "Some of these results are doubtful; see the notes after them.", "structure": {"cell": {"a": 4.243, "c": 22.773}, "sites": [["Rb", "3a", 0, 0, 0], ["Ce", "3b", 0, 0, 0.5], ["S", "6c", 0, 0, 0.2331]], "relaxed_in": "r²SCAN+rVV10", "starting_structure": "a measured one from the Crystallography Open Database"}, "values": {"magnetic_order": "ferromagnetic", "kind_of_order_is_decided_in_this_method": false, "net_moment_μB_per_formula_unit": 1.0, "magnetisation_T": 0.098, "site_moments_μB": {"Ce": 0.99}, "list_of_orders": [{"order": "parallel spins", "energy_meV_per_magnetic_atom": 0}, {"order": "spins opposed in none of the Ce–Ce pairs at 4.24 Å, none at 7.35 Å and all at 7.98 Å", "energy_meV_per_magnetic_atom": 0.0}, {"order": "spins opposed in 2/3 of the Ce–Ce pairs at 4.24 Å, 1/3 at 7.35 Å and 1/3 at 7.98 Å", "energy_meV_per_magnetic_atom": 0.1}, {"order": "spins opposed in 2/3 of the Ce–Ce pairs at 4.24 Å, 2/3 at 7.35 Å and 2/3 at 7.98 Å", "energy_meV_per_magnetic_atom": 0.2}]}, "ground_state": {"method": "r²SCAN+rVV10", "program": "dft", "energy_above_hull_meV_per_atom": 0}, "notes_on_the_results": {"notes": ["By their coarse meshes of k-points, the list's energies can be several meV off.", "The lowest orders that were compared lie within 1 meV per magnetic atom of each other, so in this method the crystal would order only below about 10 K, if at all, unless other pairs of spins couple more strongly.", "The magnetic order is undecided, since the lowest states are too close to rank with confidence. One of them has opposed spins and no net moment, and the values are for another.", "This is the lowest state found from six collinear starts. The list's distances and energies, per Ce, are from rougher runs with fewer k-points, on the structure relaxed from parallel spins. With the full k-points, and relaxed only where that promised a gain, the best other state lies within 0.1 meV per Ce of it. The gap depends on the order: in r²SCAN+rVV10 and on the same k-points, another state, with opposed spins and no net moment, has a gap that is 0.07 eV wider. The list leaves out further states, from +0.2 up.", "Beside the open 4f shell of trivalent Ce, the gap in r²SCAN+rVV10 usually opens at the 4f levels, and one of this size was typically a third of HSE06's in our tests."]}}